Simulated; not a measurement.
{"material": "amorphous Y₀.₆B₀.₄O₁.₅ on 4H-SiC", "family": "amorphous insulators on GaN and silicon carbide", "design": {"channel": "4H-SiC", "host": "Y", "guest": "B", "share": 0.4, "nitrogen": 0}, "what": "band alignment of amorphous Y₀.₆B₀.₄O₁.₅ on 4H-SiC(0001)", "method": "The line-up is the mean of 10 stacks in r²SCAN, and the insulator's edges are the median of 6 vibrating cells in dielectric-dependent PBE0. All were quenched with the learned potential PET-MAD. The channel's edges are HSE06's, with spin–orbit coupling. The code is our DFT code, but for the channel's lattice and spin–orbit shift and the permittivity, which are VASP's. The interfaces are abrupt, with no interlayer. A stack has a gap if r²SCAN gives it over 0.3 eV at its one k-point. The others are averaged in, and the barriers are unsound if they are the majority. The optical permittivity is from r²SCAN in VASP.", "check_against_measurements": {"summary": "Barriers for holes were compared with 18 photoemission values from three groups, mostly of simple oxides on GaN. A change of insulator within one group's values was 0.63 eV off, against 1.03 eV for predicting no change, but among the metal oxides alone it was hardly better than predicting no change. Barriers for electrons failed the same check (1.6 eV off, no better than no change), and oxynitrides, the interface's own dipole and the other properties are unchecked.", "properties": {"barrier for holes": {"bar": "missed, with an error in a change of 0.63 eV, where 0.5 was allowed and predicting no change gives 1.03", "least_change_taken_as_resolved": "0.65 eV"}}, "failed": {"barrier for electrons": "an error in a change of 1.63 eV, against a bar of 0.50 and 1.60 for predicting no change"}}, "known_limit": "Against 12 measured cases on GaN and SiC, ten of this method's conduction edges were within about 0.8 eV, as often high as low. MgO's was about 3 eV too low, and that of an oxide of Al and Ti 1.5 eV too high. So a change in the barrier for electrons between insulators was no better than predicting none.", "caveats": ["By our own rule, a cell is partly crystallised if its cations' strongest Bragg peak is over half a perfect crystal's. Glassy ones have 0.15 to 0.4 of it, and some lie between.", "The hybrid's gaps of these glasses can miss those of real films by about 2 eV either way. Silica's is 9.9 eV against a measured 8.9 (Afanas'ev and Stesmans, 2000), and MgO's barriers on GaN are 2.3 eV for holes and 0.1 for electrons, against a measured 1.2 and 2.8 (Supardan and colleagues, 2019)."], "percent_of_stacks_with_a_gap": 100.0, "channel_gap_ev": 3.137, "values": {"electron_barrier_ev": 1.278, "hole_barrier_ev": 2.404, "insulator_gap_ev": 6.819, "density_g_cm3": 4.194, "optical_permittivity": 3.254}, "standard_errors_of_sampling": {"electron_barrier_ev": 0.128, "hole_barrier_ev": 0.144, "insulator_gap_ev": 0.084, "density_g_cm3": 0.036, "optical_permittivity": 0.028}, "partly_crystallised_but_counted_with_the_rest": {"stacks": "0 of 10", "cells_of_the_glass": "0 of 6"}, "definitions": "The barrier for holes is the channel's valence edge less the insulator's, and that for electrons is the insulator's conduction edge less the channel's. By our own rule, the glass's valence edge passes over one filled level for every 20 anions, which in oxides usually puts it 0.2 to 0.7 eV under the highest, and with nitrogen can put it further. Its conduction edge passes over up to as many empty levels that are spread over fewer than ten atoms.", "run_times": ["r²SCAN and HSE06 on the channel's crystal in our DFT code (8 atoms): 8 s on 16 vCPUs (Intel Xeon).", "melt, quench and vibrations of the glass with PET-MAD, 6 runs (110 atoms): 1,364 to 1,529 s each on 4 vCPUs (Intel Xeon).", "r²SCAN relaxation of the glass in our DFT code, 6 runs (110 atoms): 277 to 984 s each on 16 vCPUs (AMD EPYC, Intel Xeon).", "levels of the glass in our DFT code, once with HSE06 and twice with dielectric-dependent PBE0, 6 runs (110 atoms): 266 to 336 s each on 16 vCPUs (AMD EPYC).", "melt and quench of the insulator on the channel with PET-MAD, 10 runs (280 atoms): 741 to 1,425 s each on 16 vCPUs (AMD EPYC).", "r²SCAN relaxation of the stack in our DFT code, 10 runs (376 atoms): 195 to 433 s each on 16 vCPUs (AMD EPYC, Intel Xeon)."]}